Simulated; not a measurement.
{"formula": "Mg2CdSe3", "space_group": "Cc", "property": "pair of antisites", "of": {"defect": "Cd and Mg on each other's sites", "charge": 0}, "method": {"name": "r²SCAN+rVV10 supercell, relaxed in a fixed cell", "program": "dft", "known_error": "It wasn't checked against measurement; in our tests larger cells changed it by up to 0.52 eV, and may change it by more where the two atoms aren't neighbours or leave their sites."}, "notes": ["Two nearby atoms of unlike elements, from among Cd and Mg, were exchanged in a supercell of 60 atoms that repeats every 12.0 Å, and all atoms were relaxed in the fixed cell.", "Only the neutral defect was calculated, though in a crystal with a gap a charged one may cost less.", "An element's sites are numbered in the order in which the structure lists them.", "The remaining notes are on the crystal's structure and ground state.", "The gap in r²SCAN+rVV10 is typically 20 to 30% too narrow, by our tests."], "values": {"energy_to_exchange_two_nearby_atoms_eV": 0.01}, "structure": {"cell": {"a": 7.327, "b": 12.691, "c": 7.33, "beta": 109.48}, "sites": [["Mg", "4a", 0, 0.0828, 0], ["Mg", "4a", 0.0017, 0.2488, 0.5], ["Cd", "4a", 0.0019, 0.415, 0.001], ["Se", "4a", 0.3707, 0.0874, 0.1184], ["Se", "4a", 0.373, 0.2552, 0.6287], ["Se", "4a", 0.385, 0.4168, 0.129]], "relaxed_in": "r²SCAN+rVV10", "starting_structure": "a calculated one from the Alexandria database"}, "ground_state": {"method": "r²SCAN+rVV10", "program": "dft", "energy_above_hull_meV_per_atom": 17, "magnetic_order": "none"}, "notes_on_the_results": {"notes": ["The cheapest pair is Cd–Mg2 (4.21 Å), whose exchange takes 0.01 eV.", "The mean distance to the atoms that were nearest to each site goes from 2.65 to 2.57 Å with Mg on Cd's site (4 Se) and from 2.56 to 2.64 Å with Cd on Mg2's site (4 Se).", "The crystal's gap in r²SCAN+rVV10 is 2.45 eV, and the swap leaves no level deep in it, and no free electrons or holes.", "A learned potential (PET-OMat) gave DFT its first guesses, and found no other low minimum by pushing the atoms around this pair, leaving aside any in which it goes back. Also relaxed: Cd–Mg1 (4.22 Å), at the same energy; Cd–Mg2 (4.22 Å), at the same energy; Cd–Mg2 (4.27 Å), at the same energy; Cd–Mg2 (4.23 Å), at the same energy; Cd–Mg1 (4.23 Å), at the same energy; Cd–Mg1 (4.24 Å), at the same energy."]}, "run_times": {"this_property": ["The learned potential PET-OMat, relaxations of a supercell with an antisite pair (60 atoms, 7 defect positions): 21 s on 16 vCPUs (Intel Xeon).", "r²SCAN+rVV10 relaxation in a fixed cell, 8 runs (60 atoms, 6 k-points, 4 steps): 32 to 72 s each on 16 vCPUs, summing to 6.1 min.", "r²SCAN+rVV10 single point, 21 runs (60 atoms): from 49 s to 1.9 min (both of those: 6 k-points, spin-polarised) on 16 vCPUs (Intel Xeon), summing to 29 min.", "r²SCAN+rVV10 single point, 2 runs (12 atoms): 13 s (30 k-points) and 41 s (75 k-points) on 4 vCPUs (Intel Xeon).", "Together these used 9.6 vCPU-hours.", "Its runs, timed or not, include those on the perfect crystal."]}}